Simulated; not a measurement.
{"formula": "YSiSe3", "space_group": "P2_1/c", "property": "point defect", "of": {"defect": "Se vacancy", "site": ["Se", "4e", 0.2777, 0.6933, 0.9328]}, "method": {"name": "HSE06 supercell at one k-point, with the atoms held where r²SCAN left them after a search in PBEsol, and corrected for its size", "program": "VASP 6.6.1, with our DFT code for the band gap and the permittivities, and pydefect 0.10.1 for the correction", "known_error": "Seven anion vacancies' levels were 0.5 eV from measured ones on average."}, "notes": ["Only the nearest neighbours are listed, so longer bonds may be left out.", "The remaining notes are on the crystal's structure and ground state.", "The gap in r²SCAN is typically 20 to 30% too narrow, by our tests."], "caution": "Some of these results are doubtful; see the notes after them.", "structure": {"cell": {"a": 6.759, "b": 7.465, "c": 11.584, "beta": 122.96}, "sites": [["Y", "4e", 0.2043, 0.1239, 0.2512], ["Si", "4e", 0.1421, 0.6029, 0.0637], ["Se", "4e", 0.0806, 0.1747, 0.9275], ["Se", "4e", 0.2777, 0.6933, 0.9328], ["Se", "4e", 0.4171, 0.0267, 0.7646]], "relaxed_in": "r²SCAN", "starting_structure": "a calculated one from the Alexandria database"}, "values": {"host_band_gap_eV": 2.72, "stable_charges": [2, 0, -2, -4], "further_charges_may_be_stable": true, "transition_levels": [{"charges": "+2/0", "above_valence_band_eV": 0.78, "below_conduction_band_eV": 1.94}, {"charges": "0/-2", "above_valence_band_eV": 2.25, "below_conduction_band_eV": 0.47}, {"charges": "-2/-4", "above_valence_band_eV": 2.5, "below_conduction_band_eV": 0.22}]}, "ground_state": {"method": "r²SCAN", "program": "our DFT code", "energy_above_hull_meV_per_atom": 28, "magnetic_order": "none"}, "notes_on_the_results": {"notes": ["Charges from +2 to −4 were calculated, in a supercell of 60 atoms whose images lie 10.1 Å apart. There, at one mean-value k-point, away from Γ, VASP relaxed 20 defect structures with PBEsol, and then, with r²SCAN, the best at each charge that the defect held. A relaxation stops, often at its first step in the second functional, once it is predicted to gain under 4 meV more in the first or 8 meV in the second, and that gain is counted. One that runs out of steps may have up to 50 meV left. The size correction (after Kumagai and Oba) uses a static permittivity taken as 13.8 to 18.0 by axis. In our DFT code's perturbation theory with r²SCAN a polar vibration is too near zero in frequency to fix the permittivity, and that vibration is taken as real and very soft. Of three sites it is on the one that is lowest at a charge of 0, by 0.04 and 0.08 eV in PBEsol. Its other charges were started only there, and on another site its levels may differ.", "VASP then ran HSE06 on seven of the defect's structures and on the perfect cell, with the atoms held. Those are the states that were stable in r²SCAN or might become so, and the hybrid hasn't tested any other charge. The valence-band top is the perfect cell's highest level, moved by r²SCAN's step from its k-point to the true top, and the gap of 2.7 eV is HSE06's by our DFT code.", "As the Fermi level rises through the gap, the defect's charge goes from +2 to 0, then −2, then −4. (+2/0) lies 0.78 eV above the valence-band top and 1.94 eV below the conduction-band bottom. It takes more than one electron at once, but there the charge +1 lies 0.06 eV higher, so near that a negative U isn't shown. (0/−2) lies 2.25 eV above the valence-band top and 0.47 eV below the conduction-band bottom. It takes more than one electron at once (negative U), and there the charge −1 lies 0.19 eV higher. (−2/−4) lies 2.50 eV above the valence-band top and 0.22 eV below the conduction-band bottom. It takes more than one electron at once, but there the charge −3 lies 0.08 eV higher, so near that a negative U isn't shown.", "Counting from the valence-band top, the study from r²SCAN's energies, in the same gap, has (+2/0) at 0.70 eV; (0/−2) at 2.24 eV; (−2/−4) at 2.42 eV.", "At a charge of 0, its nearest Si (at first 2.26 Å away) moves about 0.5 Å inwards. At a charge of −2, one Si atom nearby moves 1.0 Å towards the site, and then has 1 Si at 2.35 Å and 1 Se at 2.42 Å. At a charge of +2, its nearest Si (at first 2.26 Å away) moves about 0.6 Å outwards, and one Se and one Si have formed a bond of 2.59 Å. At a charge of −4, one Si atom nearby moves 1.6 Å towards the site, and then has 1 Si at 2.29 Å.", "That near the conduction-band bottom, and at so high a charge, (−2/−4) may not lie in the gap at all, given the error of the correction for the cell's size.", "HSE06 often makes so wide a gap too narrow, by a few tenths of an eV or, in the widest, by over 2 eV, so levels may lie further from one edge or both than is given, and one just inside the true gap may be missed."]}, "run_times": {"this_property": ["Our DFT code, r²SCAN single point (20 atoms, 24 k-points): 16 s on 4 vCPUs (AMD EPYC).", "Our DFT code, HSE06 single point with band energies (20 atoms, 24 k-points, bands at 2 k-points): 2.2 min on 32 vCPUs (AMD EPYC).", "Our DFT code, r²SCAN single point with band energies (20 atoms, 36 k-points, bands at 4 k-points): 20 s on 4 vCPUs (AMD EPYC).", "Our DFT code, r²SCAN DFPT Γ-point phonons, permittivity and Born charges with their ground state (20 atoms, 36 k-points, further k-points of its own for the field's response): 90 s on 16 vCPUs (AMD EPYC).", "Our DFT code, r²SCAN DFPT Γ-point phonons with their ground state (20 atoms, 120 k-points): 3.3 min on 16 vCPUs (AMD EPYC).", "pydefect, finite-size charge corrections, 27 runs: 2 to 3 s each on 4 vCPUs, summing to 63 s.", "Its runs, timed or not, include those on the perfect crystal, and the semilocal search for the defect's structures."]}}